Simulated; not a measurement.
{"formula": "YAu", "space_group": "Pm-3m", "property": "relaxed structure and ground state", "method": {"name": "r²SCAN+D4", "program": "dft", "in_general": "The crystal is relaxed with density functional theory in a plane-wave PAW code, using r²SCAN+D4, with spin. That is r²SCAN, a meta-GGA functional, with the D4 correction for dispersion forces. DFT starts from a learned potential's guess (PET-MAD or PET-OMat) where that lies near the starting structure, and from the starting structure too where the guess goes far. A few collinear magnetic orders are tried wherever a moment survives, and the relaxation keeps the starting symmetry unless such an order lowers it. All this is at 0 K, for perfectly ordered crystals, without zero-point energy, spin–orbit coupling or a Hubbard U. D4 adds an attraction between pairs of atoms, whose strength goes by their elements, their numbers of neighbours and their estimated charges, and a term for triples. For many elements the pairs' strength can change abruptly with the number of neighbours, which put steps of up to 40 meV per atom in the energies of their measured crystals as we scaled the cells. Such steps turned up with Be, Na, Mg, K, Ca, Cr, Mn, Fe, Co, Ni, Rb, Sr, Tc, Ru, Pd, In, Sn, Cs, Ba, Eu, Re, Os, Tl and Pb, though seldom with some of them. Smaller ones, of up to about 7 meV per atom, also turned up with some of the other elements, most often Mo and W."}, "values": {"volume_Å3_per_atom": 22.82, "density_g_per_cm3": 10.4, "formation_energy_eV_per_atom": -0.911, "band_gap_eV": 0.0, "magnetic_order": "none"}, "structure": {"cell": {"a": 3.574}, "sites": [["Y", "1a", 0, 0, 0], ["Au", "1b", 0.5, 0.5, 0.5]], "relaxed_in": "r²SCAN+D4", "starting_structure": "a measured one from the Crystallography Open Database", "before_relaxation": {"space_group": "Pm-3m", "cell": {"a": 3.559}, "sites": [["Y", "1a", 0, 0, 0], ["Au", "1b", 0.5, 0.5, 0.5]]}}, "measured": ["Measured at an unlisted temperature: a = 3.559 Å (Chao et al., Journal of Applied Physics, 1963; COD 1510318). The relaxed volume is 1.3% larger."], "notes_on_the_results": {"notes": ["Relaxed YAu: space group Pm-3m, 2 atoms in the primitive cell, 22.82 Å³ per atom, 10.40 g/cm³", "Neighbours: Y has 8 Au at 3.09 Å and 6 Y at 3.57 Å. Au has 8 Y at 3.09 Å and 6 Au at 3.57 Å.", "Formation energy: −0.911 eV per atom, from hcp Y (space group P6_3/mmc, ferromagnetic in r²SCAN+D4, unlike the real metal; the moments lower it by about 40 meV per atom) and fcc Au (space group Fm-3m).", "Magnetism: no moments. No lower state came from starting with parallel or opposed spins.", "Band gap (r²SCAN+D4): none, so it is a metal. The density of states at the Fermi level, averaged over about 0.1 eV, is 0.51 per eV per atom."]}, "run_times": {"this_calculation": ["r²SCAN+D4 single point, 10 runs: from 1 s (2 atoms, 1,372 k-points, light settings) to 10 s (4 atoms, 864 k-points, spin-polarised, light settings) on 4 vCPUs (AMD EPYC), summing to 35 s.", "r²SCAN+D4 relaxation, 2 runs (2 atoms): 6 s (2,048 k-points, 5 steps) and 8 s (4,394 k-points, 4 steps) on 4 vCPUs (AMD EPYC).", "r²SCAN+D4 single point with band energies (2 atoms, 11×11×11 k-mesh, bands at 176 k-points): 3 s on 4 vCPUs (AMD EPYC).", "Together these used 3.5 vCPU-minutes."]}}